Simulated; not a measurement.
{"formula": "RuGa2", "space_group": "Fddd", "property": "point defect", "of": {"defect": "Ru vacancy"}, "method": {"name": "r²SCAN supercell at one k-point, searched from several starting structures in PBEsol, corrected for its size, and set against HSE06's band edges", "program": "VASP 6.6.1, with our DFT code for the band edges and the permittivity, and pydefect 0.10.1 for the correction", "known_error": "This sort of defect wasn't checked systematically, but donors' levels deeper than 0.1 eV were 0.4 eV from measured ones on average, and anion vacancies' 0.6 eV; formation energies were 0.5 eV off for Schottky and Frenkel pairs, nearly all in halides, and a like calculation of neutral oxygen vacancies was 0.8 eV off."}, "notes": ["Charges from +2 to −2 were calculated, in a supercell of 48 atoms whose images lie 9.5 Å apart. There, at one mean-value k-point, away from Γ, VASP relaxed ten defect structures with PBEsol, and then, with r²SCAN, the best at each charge that the defect held. A relaxation stops, often at its first step in the second functional, once it is predicted to gain under 4 meV more in the first or 8 meV in the second, and that gain is counted. One that runs out of steps may have up to 50 meV left. The size correction (after Kumagai and Oba) uses a static permittivity of 39 to 95 by axis.", "This method has missed carriers that trap themselves on low-spin Co in its oxides, so it may miss one on Ru here, and a level near a band edge may in truth be deeper.", "The remaining notes are on the crystal's structure and ground state.", "In an intermetallic compound, boride, carbide or silicide of a transition metal, the gap in r²SCAN can be too wide as well as too narrow."], "values": {"host_band_gap_eV": 0.58, "stable_charges": null, "transition_levels": [{"charges": "+2/+1", "above_valence_band_eV": null, "below_conduction_band_eV": null}], "formation_energy_with_fermi_level_at_valence_band_top_eV": {"+2": 1.88, "+1": null}, "formation_energy_with_fermi_level_in_mid_gap_eV": null, "growth_for_these_energies": {"favours_the_defect": "most", "chemical_potentials_from_elements_at_0_K_eV": {"Ru": -0.77}, "in_equilibrium_with": ["solid RuGa₃ from the Materials Project"]}, "opposite_growth": {"chemical_potentials_from_elements_at_0_K_eV": {"Ru": 0.0}, "in_equilibrium_with": ["elemental Ru"], "adds_to_formation_energy_eV": 0.77}}, "structure": {"origin_choice": 2, "cell": {"a": 4.726, "b": 8.186, "c": 8.682}, "sites": [["Ru", "8a", 0.125, 0.125, 0.125], ["Ga", "16f", 0.125, 0.4556, 0.125]], "relaxed_in": "r²SCAN", "starting_structure": "a calculated one from the Materials Project"}, "ground_state": {"method": "r²SCAN", "program": "our DFT code", "energy_above_hull_meV_per_atom": 0, "magnetic_order": "none"}, "notes_on_the_results": {"notes": ["Aligned by the mean electrostatic potential, HSE06's valence-band top lies 0.12 eV below r²SCAN's, and its conduction-band bottom 0.19 eV above r²SCAN's, whose gap is 0.28 eV with the supercell's settings. Unless it is said below, a deep level stays put while those edges move, so its depth changes by that edge's shift.", "The level (+2/+1) isn't settled: at a charge of +1, its electron might trap itself in so polar a crystal, and no distortion that would trap it was calculated. At a charge of 0 the electron has a wide orbital made of the band's own states, so that electron's energy is counted from the conduction-band bottom, and moves with it from r²SCAN to HSE06.", "At a charge of 0, its 10 nearest Ga (at first 2.56 to 2.74 Å away) move by up to 0.1 Å outwards and 0.1 Å inwards. At a charge of +2, its 10 nearest Ga (at first 2.56 to 2.74 Å away) move by under 0.05 Å on average.", "These further numbers aren't settled. A state at a charge of +1 isn't counted, since a carrier might trap itself more deeply. If it is counted, then by r²SCAN's own states, at +2, +1 and 0, (+2/+1) lies 0.06 eV inside the valence band, and (+1/0) lies 0.17 eV below the conduction-band bottom. A carrier in a wide orbital is counted from its band edge there, and moves with it from r²SCAN to HSE06. The energy of so spread an electron depends on the cell. At its one k-point, the perfect crystal's lowest empty level lies 0.12 eV above the conduction-band bottom. The formation energy in mid-gap is then 2.11 eV, under the conditions of growth that favour the defect most.", "A separate search, for the crystal's doping limits, found this defect lower, with a formation energy at the valence-band top of 1.82 eV at a charge of +1. So which charges are stable isn't settled, nor is any level or energy that this undercuts. Whether a charge more negative than +1 is stable isn't known, since that turns on an energy that this method can't give.", "These numbers aren't settled, and are only for information. The charges that came out stable are +2 and 0. With the Fermi level at the valence-band top, the formation energy came out at 2.43 eV or less at a charge of +1 and 2.23 eV at 0. A bound isn't a run's energy, but that of the next charge with a weakly bound carrier added. Counted from the valence-band top, the runs put the level (+2/0) at 0.18 eV. In mid-gap the formation energy came out at 2.23 eV."]}, "run_times": {"this_property": ["Our DFT code, r²SCAN single point (6 atoms, 5×5×5 k-mesh): 5 s on 4 vCPUs (AMD EPYC).", "Our DFT code, HSE06 single point with band energies (6 atoms, 6×6×6 k-mesh, bands at 5 k-points): 66 s on 16 vCPUs (AMD EPYC).", "Our DFT code, r²SCAN single point with band energies (6 atoms, 6×6×6 k-mesh, bands at 4 k-points): 6 s on 4 vCPUs (AMD EPYC).", "Our DFT code, r²SCAN DFPT Γ-point phonons, permittivity and Born charges with their ground state (6 atoms, 256 k-points, 11×11×11 k-mesh for the density and further k-points of its own for the field's response): 62 s on 16 vCPUs (AMD EPYC).", "pydefect, finite-size charge corrections, 10 runs: 2 to 4 s each on 4 vCPUs, summing to 24 s.", "Its runs, timed or not, include those on the perfect crystal, and any on an element, but not those behind its hull of competing phases."]}}